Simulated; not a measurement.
{"formula": "Rb2Pu3OsO12", "space_group": "P-1", "property": "Mössbauer parameters", "of": {"nucleus": "189Os"}, "method": {"name": "r²SCAN", "program": "dft", "known_error": "These runs use the DFT code's usual PAW data, as the ground state did."}, "notes": ["The parameters are for atoms at rest. Velocities are for the γ ray of 36.2 keV. They are calculated without the U, on the structure and in the magnetic order that r²SCAN+U gave. The coupling is eQVzz, for the ground level's tabulated quadrupole moment Q of +860 mb (Stone, IAEA, INDC(NDS)-0833, 2021).", "The hyperfine field rests on the calculated magnetic order, leaves out its orbital and dipolar parts, which can be as large, and isn't given as a value. It has hardly been tested at this nucleus, and may be several times off.", "The isomer shift is against a source of ¹⁸⁹Ir, from the density at the nucleus by a straight line that is fitted to the measured shifts of 5 sites. So few sites, none of them in an alloy, make the known error itself unsure, and three of them are complex ions, which we calculated in salts of our own choice. We haven't compared this nucleus's calculated couplings with measured ones.", "Spin–orbit coupling is left out, which can move the gradients at and beside Pu and Os. In our tests it moved some heavy elements' by next to nothing, and Bi's in Bi₂Se₃ by over half.", "The gradients are those of the magnetic state, whose order, uneven filling of the orbitals or slight distortion can give a site a gradient or an asymmetry that the structure's symmetry forbids.", "The gradient at Os depends on how its open d shell is filled, which spin–orbit coupling, left out here, can change. In our tests on four salts of Fe with nearly degenerate d orbitals, the splittings were mostly 1.6 to 3 times too large.", "The remaining notes are on the crystal's structure and ground state.", "The magnetic orders were compared without spin–orbit coupling, which is strong on Os, and can change which is lowest.", "r²SCAN+U can choose the wrong magnetic order, or give one to a crystal that really has none."], "caution": "The crystal's structure or ground state is in some doubt; see the notes after the results.", "structure": {"cell": {"a": 6.908, "b": 7.06, "c": 7.394, "alpha": 116.33, "beta": 91.31, "gamma": 115.95}, "sites": [["Rb", "2i", 0.3796, 0.7632, 0.6196], ["Pu", "1a", 0, 0, 0], ["Pu", "1b", 0, 0, 0.5], ["Pu", "1e", 0.5, 0.5, 0], ["Os", "1c", 0, 0.5, 0], ["O", "2i", 0.0304, 0.2105, 0.4021], ["O", "2i", 0.1075, 0.8368, 0.2135], ["O", "2i", 0.1647, 0.434, 0.1507], ["O", "2i", 0.2387, 0.6019, 0.9018], ["O", "2i", 0.3007, 0.1125, 0.0069], ["O", "2i", 0.3759, 0.2634, 0.7129]], "relaxed_in": "r²SCAN+U (U = 1 eV on Pu)", "starting_structure": "a calculated one from the Alexandria database"}, "values": {"sites": {"Os": {"isomer_shift_mm_per_s": -1.92, "quadrupole_coupling_mm_per_s": 10.12, "Vzz_1e21_V_per_m2": 14.2, "asymmetry": 0.32, "Vzz_axis": "at 78° to its shortest bond (to O)", "contact_hyperfine_field_T": null}}}, "ground_state": {"method": "r²SCAN+U", "program": "dft", "energy_above_hull_meV_per_atom": 78, "magnetic_order": "antiferromagnetic"}, "notes_on_the_results": {"notes": ["At Os the calculation gives a contact hyperfine field of size 29.3 T.", "By Löwdin's projections in the DFT code, Os's d orbitals hold 5.47 electrons, and dxy + dx²−y² − (dxz + dyz)/2 − dz² is −0.24, with z along the axis of Vzz. These counts move charge from anions to cations, so they compare only between sites with like neighbours, and to about 0.03 electron. A positive imbalance makes Vzz more positive, but uneven p orbitals, which aren't counted, often outweigh it.", "The remaining notes are on the crystal's structure and ground state.", "The crystal's relaxation began in space group R-3m with 18 atoms in the primitive cell, and didn't keep that symmetry.", "The ground state's moments on plutonium are the spins alone, without the orbital moments that spin–orbit coupling brings. The real moments on plutonium, and their order, may be quite different, or they may vanish.", "The electrons with a U may settle in several states, and this is the lowest that a search found in this cell. An order of f orbitals can distort a crystal far more here than it really does.", "The ground state's band edges weren't searched for again with spin–orbit coupling, so its gap with that may be too wide.", "The crystal has moments on Os, which has no U, and in our tests on such compounds the gap in r²SCAN+U was typically a third of HSE06's."]}, "run_times": {"this_property": ["r²SCAN single point with electric field gradients (36 atoms, 80 k-points, spin-polarised): 4.8 min on 16 vCPUs (Intel Xeon).", "r²SCAN single point, 3 runs (36 atoms, spin-polarised): from 1.7 min (18 k-points) to 14 min (80 k-points) on 16 vCPUs, summing to 26 min.", "Together these used 8.2 vCPU-hours."]}}